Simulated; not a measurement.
{"formula": "BaHf2N3", "space_group": "Immm", "property": "orbital make-up of the electronic states", "method": {"name": "r²SCAN, with Löwdin's projections of the states", "program": "our DFT code", "known_error": "In our tests on 61 crystals, our DFT code and VASP agreed within 0.05 eV on a centre and 1 point on a share nine times in ten, but another choice of orbitals often changes a share by 10 to 60% of itself, and typically moves a centre by 0.1 eV, or by 0.3 for an early metal's d and 0.7 for a metal's p."}, "notes": ["Our DFT code projects the states on free atoms' orbitals, made orthogonal by Löwdin's method, and our own script averages over energy, so counts and shares are approximate.", "A shell's centre is the mean energy of the middle 80% of its filled states, over all its element's atoms, and its marks are the means around their 10% and 90% points. Its count includes its share of the bonds, so a formally empty shell has one too.", "What a shell has below the lowest energy that is counted, as in the 2s bands of N, O and F, is left out, so its count can be short.", "Energies are from the Fermi level, and states are counted down to −12 eV, or −17 for Ba 5p. A shell may have gaps between its marks, so its centre is a mean and needn't be a level. Weight in a distant band can pull a mark far out, and the centre too.", "Densities of states are of both spins, and are converged to about 5%, except beside narrow peaks and in dips. Those at the Fermi level are averaged over about 0.1 eV, so beside a steep edge they take in its tail.", "The rest of the states lies in shells that aren't named, such as most elements' outer s, or in no orbital, as between the atoms. Most metals' empty p shells aren't projected on, so their neighbours' counts and shares take in part of that weight.", "The empty d shell of Ba is projected on for the shares, and not for the counts.", "The d shell of Ba is wide enough to take in part of the neighbours' states, so its weight at the Fermi level can be too high.", "These states are calculated without spin–orbit coupling, which would split Ba 5p and Hf 5d."], "values": {"filled_shells": {"Ba 5p": {"electrons_per_atom": 5.9, "centre_eV": -13.74, "lower_mark_eV": -14.9, "upper_mark_eV": -12.0}, "Hf 5d": {"electrons_per_atom": 2.2, "centre_eV": -4.41, "lower_mark_eV": -6.2, "upper_mark_eV": -0.7}, "N 2p": {"electrons_per_atom": 4.2, "centre_eV": -4.44, "lower_mark_eV": -6.1, "upper_mark_eV": -2.9}}, "states_at_the_fermi_level_per_eV_per_atom": 0.26, "mean_states_per_eV_per_atom_in_ranges_from_the_fermi_level": {"−1.5 to 0 eV": 0.11, "−0.3 to 0 eV": 0.3, "0 to 0.3 eV": 0.23, "0 to 1.5 eV": 0.36}, "shares_at_the_fermi_level_percent": {"Hf 5d": 58, "Ba 5d": 28, "N 2p": 10, "the rest": 4}, "states_at_the_fermi_level_per_eV_per_atom_of_its_element": {"Ba 5d": 0.44, "Hf 5d": 0.46, "N 2p": 0.051}}, "structure": {"cell": {"a": 3.714, "b": 4.447, "c": 11.172}, "sites": [["Ba", "2a", 0, 0, 0], ["Hf", "4i", 0, 0, 0.3142], ["N", "2c", 0.5, 0.5, 0], ["N", "4j", 0.5, 0, 0.2142]], "relaxed_in": "r²SCAN", "starting_structure": "a calculated one from the Alexandria database"}, "ground_state": {"method": "r²SCAN", "program": "our DFT code", "energy_above_hull_meV_per_atom": 40, "magnetic_order": "none"}, "notes_on_the_results": {"notes": ["Within 1.5 eV of the Fermi level the density of states, per eV and atom and averaged over about 0.1 eV, is highest (0.69) at +1.30 eV. Unaveraged, it is under 0.002, as in a gap or a very light band, from about −2.18 to −0.88 eV."]}, "run_times": {"this_property": ["Our DFT code, r²SCAN single point with density of states, 2 runs (6 atoms, 10×10×10 k-mesh, 19×19×19 k-mesh for the density of states): 21 to 23 s each on 16 vCPUs (AMD EPYC).", "Of these, the runs added for the analysis of the shells (methods run: r²SCAN) used 5.6 vCPU-minutes.", "Of these, the runs added for the analysis of the Fermi level (methods run: r²SCAN) used 6.1 vCPU-minutes.", "A calculation may also rest on runs that weren't added for it."]}}